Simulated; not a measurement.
{"film": "amorphous In–Zn oxide (In:Zn = 1:3)", "defect": "one H in an oxygen vacancy", "method": "Plane-wave PAW DFT in VASP 6.6.1, with the potentials In_d, Ga_d_GW, Zn, O and H, at 450 eV, in a periodic amorphous cell of about 72 metal atoms, made self-consistent at the one k-point (¼, ¼, ¼). Each run begins with a rough one in PBEsol, which in a charged cell gives a BRMIX warning, as it starts from neutral atoms. Every run is a single point at a structure that r²SCAN relaxed in our DFT code, in a cell that a learned potential had quenched. A defect's structure is a minimum from a search about one site. It needn't be the lowest there, nor its charge the stable one. The cell has one defect for about 100 O, and a uniform background cancels any charge. Its O are matched to the perfect film's by the least movement, which also names any vacant site, and a distance from the defect is from the nearest of that site and its H. r²SCAN and LAK are meta-GGAs, and HSE06 is a screened hybrid. A quadrupole coupling, as NMR sees it, is C_Q = eQV_zz/h, where V_zz is the largest principal value in size of the electric field gradient at the nucleus, with the atoms at rest and no spin. η is that tensor's asymmetry, from 0 to 1, and near 1 the sign of C_Q means little. Q is 2.85783 for ²H, −25.58 for ¹⁷O, 772 for ¹¹⁵In, 107 for ⁷¹Ga and 122 for ⁶⁷Zn, in mb (Pyykkö, Mol. Phys. 116, 1328, 2018), the last good to 8%. The cores are frozen, so their polarisation is left out. The atoms described are any H, any hydroxyl's O, the nearest metal to any H on metal and, where electrons are trapped, the nearby metal or pair of metals whose spheres gain most s electrons in r²SCAN. Beside an H, those must also match the metals that hold the electrons in our DFT code. If that leaves no O or no metal, the most changed one is added, which is that within 4 Å whose 1s level the defect moves most, up or down. In, Ga and Zn count as bonded to O within 2.65, 2.35 and 2.5 Å, and to H within 2.45, 2.2 and 2.25, and H to O within 1.3.", "film's_making": "The film is modelled by 7 cubic, periodic and stoichiometric cells of 153 atoms, with no surface and no hydrogen of their own. A learned potential cooled each from a melt, at 30 K/ps from 1,900 to 700 K, at no pressure. Most compositions were cooled more slowly, but those like this one then tend to crystallise. 3 more of this film's cells were dropped for beginning to crystallise. r²SCAN relaxed the cells to zero pressure, though a cube keeps a shear stress of about 1 GPa, and aged them: it put a vacancy (neutral, and +2) or a proton at each O, or a hydride beside each metal atom, relaxed, undid that and relaxed again, and kept any form that was over 0.04 eV lower with no O–O or metal–metal bond. A wider search can still find lower ones. A sputtered or ALD film isn't made so, and its structure may differ.", "known_errors": "Against PySCF's r²SCAN with all electrons in 11 small molecules, the gradients at In, Ga and Zn were on average 10 to 12% too small with the usual potentials, and 2 to 4% with semicore ones, which free the next s and p shells. With either they were about 4% too small at O, and 3% too large at H. In four cells of amorphous InGaZnO₄, semicore potentials raised In's by 10%, Ga's by 9% and Zn's by 4%. No value here is corrected for that. In five defects' cells with the usual potentials, a cutoff of 600 eV or four k-points moved an element's in r²SCAN by under 1% on average. No larger cell was tried, and no second code has repeated a film.", "lab_check": "Against seven measured couplings of Zn, Ga and O in crystalline oxides and hydroxides, r²SCAN's median miss was 20%, which misses our bar of 15%, LAK's 20% and HSE06's 18%. r²SCAN's were 20 to 26% too small at three Ga, 43% at the one Zn, and up to 17% too large at three O. With semicore potentials, which we tried afterwards, its median miss was 18%. We found none at In or H, or in a film.", "series": "Quadrupole couplings: single H atoms in oxygen vacancies in amorphous In–Zn oxide (In:Zn = 1:3)", "cell": {"name": "cell 7, site 131", "atoms_with_no_defect": "In18 Zn54 O81", "side_Å": 12.42, "film's_density_g/cm³": 6.03}, "charge": "−1", "hydrogen_is": "H on metal", "metals_about_the_vacant_site_in_the_perfect_film": "InZn3", "atoms_within_4_Å_of_the_defect_or_described_below,_by_their_numbers_in_this_cell,_xyz_in_Å": "the vacant site: -0.70 -0.68 -2.16; H 152: 0.00 0.00 0.00; Zn 65: 1.28 -0.28 -1.08; In 13: -1.60 -2.07 -1.73; Zn 35: 0.44 1.64 0.56; Zn 53: -1.63 0.78 -1.61; Zn 40: -0.06 -0.96 -4.05; O 81: 1.19 0.15 -2.98; O 106: 2.17 1.22 -0.16; O 150: -2.51 0.71 0.14; O 86: -0.56 -2.61 0.03; O 115: -0.25 2.22 -1.67; O 74: -0.46 1.57 2.38; O 127: 1.49 -1.37 2.29; O 103: -2.91 1.35 -3.09; O 111: 2.21 -2.01 -1.06; In 1: -0.13 -0.45 3.17; In 15: 1.29 -2.83 0.79; Zn 60: -2.90 -1.06 0.99; O 137: -0.66 0.76 -5.07; O 131: -0.89 -2.68 -4.71; O 73: -3.51 -2.11 -2.99; In 6: 0.41 2.06 -3.62; Zn 43: -2.24 2.08 1.53; O 140: -1.77 -1.75 2.46; O 112: -1.17 -4.15 -2.23; Zn 42: -4.11 -0.24 -3.48; O 122: -3.21 -2.63 -0.18; O 125: 1.56 -1.42 -5.18; Zn 58: -2.84 -2.63 -4.73; O 105: 0.78 3.70 0.85; Zn 71: 2.83 -0.42 -3.84", "about_this_form": ["In r²SCAN this form's highest filled level lies over the conduction edge or within 0.3 eV of it, so in a larger cell the band may take its electrons.", "Its H is bonded as at charge +1, and metals nearby trap the two further electrons. Except in Ga-rich films with no In, such forms nearly always lie over their site's form at +1 in HSE06, even with the Fermi level at the conduction edge."], "nuclei": [{"nucleus": "²H of atom 152", "is": "an H on metal", "neighbours_(and_how_many_O_each_metal_has)": "Zn at 1.70 Å (3 O), Zn at 1.79 Å (4 O); nearest O at 2.50 and 2.61 Å", "C_Q_MHz": {"r²SCAN": -0.031, "LAK": -0.032, "HSE06": -0.032}, "η": {"r²SCAN": 0.94, "LAK": 0.93, "HSE06": 0.96}}, {"nucleus": "¹⁷O of atom 106", "is": "the most changed O within 4 Å", "neighbours_(and_how_many_O_each_metal_has)": "Zn at 1.92 Å (4 O), Zn at 1.93 Å (4 O), Zn at 1.97 Å (4 O), Zn at 1.97 Å (3 O)", "from_the_defect_Å": 2.5, "in_the_perfect_film": "Zn at 1.86 Å (4 O), Zn at 1.96 Å (4 O), Zn at 2.03 Å (4 O), Zn at 2.04 Å (4 O)", "moved_from_there_Å": 0.35, "in_the_perfect_film_in_r²SCAN": {"C_Q_MHz": 1.66, "η": 0.59}, "C_Q_MHz": {"r²SCAN": -1.11, "LAK": -1.19, "HSE06": -1.11}, "η": {"r²SCAN": 0.28, "LAK": 0.24, "HSE06": 0.21}}, {"nucleus": "⁶⁷Zn of atom 65", "is": "the nearest metal to an H on metal", "neighbours": "O at 1.95, 1.97 and 1.97 Å; H at 1.70 Å; nearest metal Zn at 2.66 Å", "from_the_defect_Å": 1.7, "in_the_perfect_film": "O at 1.95, 1.96, 1.96 and 2.04 Å; nearest metal Zn at 2.92 Å", "moved_from_there_Å": 0.37, "in_the_perfect_film_in_r²SCAN": {"C_Q_MHz": 17.7, "η": 0.38}, "C_Q_MHz": {"r²SCAN": -13.7, "LAK": -14.1, "HSE06": -14.2}, "η": {"r²SCAN": 0.9, "LAK": 0.88, "HSE06": 0.81}}, {"nucleus": "¹¹⁵In of atom 13", "is": "a metal with a share of the trapped electrons", "neighbours": "O at 2.12, 2.18, 2.28 and 2.30 Å; nearest metal Zn at 2.86 Å", "from_the_defect_Å": 1.71, "in_the_perfect_film": "O at 2.06, 2.07, 2.09, 2.16 and 2.19 Å; nearest metal Zn at 3.17 Å", "moved_from_there_Å": 0.34, "s_electrons_gained_in_r²SCAN": 0.14, "in_the_perfect_film_in_r²SCAN": {"C_Q_MHz": 178, "η": 0.11}, "C_Q_MHz": {"r²SCAN": -250, "LAK": -266, "HSE06": -278}, "η": {"r²SCAN": 0.89, "LAK": 0.85, "HSE06": 0.86}}], "other_atoms_within_4_Å": {"columns": "the atom (and its neighbours), its distance from the defect in Å, C_Q in MHz in the perfect film in r²SCAN, the same here in r²SCAN, LAK and HSE06, and η here in r²SCAN", "rows": ["Zn 35 (4 O and 1 H, was 4 O) 1.79 39.2 29.8 30.6 30.5 0.43", "Zn 53 (3 O, was 4 O) 1.82 -6.6 15.4 14.7 14.7 0.55", "Zn 40 (4 O, was 5 O) 2.01 17.3 -18.1 -18.4 -19.0 0.69", "O 81 (InZn3) 2.22 -3.84 -1.64 -1.60 -1.82 0.88", "O 150 (Zn4) 2.61 -1.57 -1.94 -1.84 -1.92 0.83", "O 86 (In3) 2.67 3.87 4.98 4.58 5.16 0.26", "O 115 (InZn3) 2.79 4.27 4.90 4.62 5.08 0.28", "O 74 (In2Zn2) 2.89 -2.43 -2.79 -2.66 -3.06 0.10", "O 127 (In3) 3.06 4.55 4.67 4.19 5.01 0.81", "O 103 (InZn3) 3.14 -1.75 -2.28 -2.13 -2.47 0.66", "O 111 (InZn3) 3.17 -2.21 -2.53 -2.38 -2.58 0.74", "In 1 (5 O) 3.21 -106 106 105 111 0.71", "In 15 (6 O) 3.21 205 -194 -195 -205 0.86", "Zn 60 (4 O) 3.24 11.8 12.1 12.4 12.3 0.92", "O 137 (InZn4) 3.24 1.99 2.43 2.31 2.51 0.21", "O 131 (Zn4) 3.24 1.91 2.10 2.03 2.16 0.75", "O 73 (In2Zn2) 3.26 1.76 -2.18 -2.00 -2.44 0.80", "In 6 (5 O) 3.29 351 319 315 338 0.62", "Zn 43 (4 O) 3.42 10.2 -9.8 -10.1 -10.2 0.98", "O 140 (In3Zn) 3.50 4.10 3.97 3.74 4.16 0.38", "O 112 (InZn3) 3.51 2.16 2.29 2.17 2.35 0.50", "Zn 42 (5 O) 3.68 11.5 11.7 12.1 11.7 0.63", "O 122 (In3Zn) 3.75 -2.12 -2.18 -2.02 -2.38 0.78", "O 125 (Zn4) 3.84 3.73 3.68 3.48 3.85 0.40", "Zn 58 (4 O) 3.87 17.0 14.9 15.4 15.4 0.75", "O 105 (InZn3) 3.87 -1.70 2.02 1.87 2.17 0.91", "Zn 71 (5 O, was 4 O) 3.92 -22.9 -21.1 -21.6 -21.8 0.69"]}, "run_times": ["r²SCAN ground state, with core levels and field gradients, in VASP, 2 runs (153 atoms): 355 to 395 s each on 16 vCPUs (Intel Xeon).", "LAK ground state, with core levels and field gradients, in VASP (153 atoms): 423 s on 16 vCPUs (Intel Xeon).", "HSE06 ground state, with core levels and field gradients, in VASP (153 atoms): 2,515 s on 16 vCPUs (AMD EPYC)."]}